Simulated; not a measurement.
{"formula": "VCrB3", "space_group": "Cmcm", "property": "magnetocrystalline anisotropy and orbital moments", "method": {"name": "r²SCAN with spin–orbit coupling, in the projected form, by second variation, summed by tetrahedra", "program": "dft", "known_error": "On 20 ferromagnetic metals in our tests, given their measured structures and orders, it had the measured easy direction for 16 and the anisotropy constant within a factor of two for 10, but another order can reverse its sign. r²SCAN has no unique form for spins that can tilt. On 60 random magnets with small cells, in the DFT code but with smearing, older PAW data and coarser k-meshes, the spin–orbit part in its multicollinear form, which we trust less, differed from the projected form's by a median of 21%, and had the other sign for 6. In the projected form, second variation came within 10% of self-consistent runs for 56 of the 58 of those that had both."}, "notes": ["The anisotropy is for 0 K, and includes the dipolar energy. We haven't tested the orbital moments against measurements.", "The remaining notes are on the crystal's structure and ground state.", "r²SCAN puts the magnetic metals Cr, Fe and Co too low in energy beside many of their compounds, so one that has been made can seem unstable, most of all where that element is among its competing phases.", "r²SCAN can give a metal moments that are too large, or that the real one lacks, and can choose the wrong order."], "values": {"anisotropy_constant_MJ_per_m3": 0.027, "anisotropy_energy_meV_per_magnetic_atom": 0.0068, "easy_axis": "[0 −0.04 1]", "hard_axis": "[0 0.59 1]", "direction_is_clear_of_the_k_point_error": true, "orbital_moments_μB": {"spins along [0 −0.04 1]": {"Cr": -0.012}, "spins along a": {"Cr": -0.007}}}, "structure": {"cell": {"a": 3.053, "b": 18.215, "c": 2.952}, "sites": [["V", "4c", 0, 0.2045, 0.25], ["Cr", "4c", 0, 0.9283, 0.25], ["B", "4c", 0, 0.3311, 0.25], ["B", "4c", 0, 0.5235, 0.25], ["B", "4c", 0, 0.617, 0.25]], "relaxed_in": "r²SCAN", "starting_structure": "a calculated one from the Alexandria database"}, "ground_state": {"method": "r²SCAN", "program": "dft", "energy_above_hull_meV_per_atom": 61, "magnetic_order": "antiferromagnetic"}, "notes_on_the_results": {"notes": ["In the calculated order, spins are opposed in all of the Cr–Cr pairs at 2.95 Å and in half at 3.00 Å. The real crystal's pattern can be another.", "Spin–orbit coupling is added to the collinear state by second variation. In r²SCAN the spin moments within atomic spheres are Cr ±1.68 μB.", "The easiest direction is [0 −0.04 1]. Spins along a cost 0.0068 meV per magnetic atom more, and along [0 0.59 1], the hardest, 0.0129. The barrier between the first two is K = 0.0266 MJ/m³, to within about 0.0027 from the k-points and how they are summed. The order has less symmetry than the crystal, and these directions are for one of its domains.", "In meV per magnetic atom, the energy along a less that along [0 −0.04 1] is made of +0.042 from spin–orbit coupling in second variation with smearing, +0.001 from removing the smearing and −0.037 from the dipolar fields between the atoms (without a sample's shape). Half the change in each element's spin–orbit energy is V −0.006, Cr +0.048, B +0.000. That splits what two elements cause together equally between them, and would add up to the first part if second order were exact.", "Orbital moments are means over a site's atoms, projected on orthogonalised (Löwdin) atomic orbitals, in second variation, and positive where parallel to the atom's spin.", "The dipolar part is summed over the spin density of the run without spin–orbit coupling. It leaves out each atom's field on itself, taking an atom to be all the points that lie nearest to it. With touching spheres as the atoms, it would be −0.035 meV per magnetic atom, in place of −0.037.", "In its projected form, r²SCAN sees the spin density only along the direction that is being tested, so a tilt of the spins away from that direction has no exchange field.", "The finest k-mesh has 2,304 points. The directions' energies are summed on it by tetrahedra, which have no smearing but converge more slowly with the k-mesh. The density, the spin and orbital moments and the elements' shares have a Gaussian smearing of 0.1 eV. The PAW data and the cutoff, of 528 eV, are the defaults of the DFT code.", "The remaining notes are on the crystal's structure and ground state.", "The crystal lies 61 meV per atom above another structure of this formula, one from Alexandria in space group Cmcm too but with its atoms arranged differently."]}, "run_times": {"this_property": ["r²SCAN single point (20 atoms, 288 k-points, spin-polarised): 24 s on 8 vCPUs (Intel Xeon).", "NumPy and SciPy, dipolar sum over the spin density: 6 s on 8 vCPUs (Intel Xeon).", "r²SCAN single point with force-theorem magnetic anisotropy, continued from the converged state (20 atoms, 288 k-points, 2,304-point k-mesh for the non-self-consistent bands, spin-polarised): 6.2 min on 8 vCPUs (Intel Xeon).", "Together these used 54 vCPU-minutes."]}}